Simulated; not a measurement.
{"formula": "Th(TeO3)2", "space_group": "P2_1/c", "property": "refractive index and optical absorption", "method": {"name": "r²SCAN by independent particles, moved to HSE06's gap, without excitons, local fields, phonons or spin–orbit coupling", "program": "dft", "known_error": "In our tests on 54 crystals with direct gaps over 1.2 eV, it missed the refractive index measured below the gap by 3% on average, while Abbe numbers were about a quarter too high, and absorption near the edge was often only half the measured."}, "notes": ["If p, d or f levels of Te form a band edge, spin–orbit coupling mixes them, which can brighten a weak or forbidden transition, though not one that parity forbids, and can shrink the spread between polarisations.", "Coordinates of k are in the reciprocal axes of the conventional cell.", "The remaining notes are on the crystal's structure and ground state.", "The gap in r²SCAN is typically 20 to 30% too narrow, by our tests."], "caution": "Some of these results are doubtful; see the notes after them.", "structure": {"cell": {"a": 7.228, "b": 11.294, "c": 8.701, "beta": 124.44}, "sites": [["Th", "4e", 0.2497, 0.0928, 0.0086], ["Te", "4e", 0.2231, 0.074, 0.4576], ["Te", "4e", 0.3014, 0.7222, 0.5654], ["O", "4e", 0.0306, 0.0194, 0.707], ["O", "4e", 0.0716, 0.2192, 0.3967], ["O", "4e", 0.1147, 0.5979, 0.5473], ["O", "4e", 0.3468, 0.0984, 0.3182], ["O", "4e", 0.4625, 0.7478, 0.3205], ["O", "4e", 0.4926, 0.5994, 0.5838]], "relaxed_in": "r²SCAN", "starting_structure": "a calculated one from the Materials Project"}, "values": {"refractive_index_at_long_wavelengths": 2.01, "electronic_permittivity": 4.04, "refractive_index_at_589_nm": 2.06, "refractive_index_at_589_nm_by_polarisation": {"perpendicular to the ab plane": 2.0, "along b": 2.07, "along a": 2.09}, "birefringence_at_long_wavelengths": 0.078, "birefringence_at_589_nm": 0.087, "abbe_number": 31, "onset_of_direct_absorption_at_1_per_μm_eV": 5.09, "onset_above_band_gap_eV": 0.06, "onset_of_direct_absorption_at_10_per_μm_eV": 5.39, "direct_absorption_at_589_nm_per_μm": 0, "efficiency_of_an_ideal_solar_cell_0.5_μm_thick_by_direct_absorption_percent": 0.0}, "ground_state": {"method": "r²SCAN", "program": "dft", "energy_above_hull_meV_per_atom": 0, "magnetic_order": "none"}, "notes_on_the_results": {"notes": ["Every transition is moved up by 0.85 eV, which makes the least direct gap 5.06 eV, as in HSE06. The band gap in HSE06 is 5.03 eV, and without phonons nothing is absorbed between the two.", "The transition across r²SCAN's least direct gap, at a point near k = (0.19, 0, −0.07), is weak: its Kane energy 2|p|²/m is 0.22 eV, as a mean over polarisations. The first transition at that point whose mean Kane energy is 1 eV or more lies 0.92 eV higher.", "Some polarisation reaches 1 per μm at 5.06 eV, and at 5.22 eV all of them do, a spread of 0.15 eV. The first polarisation lies along b and the last at 20° from a, 90° apart.", "Up to 12 eV, the mean ε₂, smoothed by 0.1 eV, has a peak of 5.5 at 7.1 eV.", "Spin–orbit coupling, which is left out, narrows the least direct gap by 0.06 eV, and may move the onsets by as much.", "The onsets share the error of HSE06's gap. In our tests on crystals other than halides to which it gave 4 to 6 eV, HSE06 missed 14 measured band gaps by 0.4 eV on average, nearly always too narrow, and 28 edges of absorption by as much, either way."]}, "run_times": {"this_property": ["HSE06 single point with band energies (36 atoms, 12 k-points, bands at 8 k-points): 61 s on 16 vCPUs (AMD EPYC).", "r²SCAN single point with independent-particle optics (36 atoms, 32 k-points, 327 bands, k·p interpolation between the k-points): 80 s on 16 vCPUs (AMD EPYC).", "r²SCAN single point with independent-particle optics (36 atoms, 32 k-points, 1 k-point for the optics, 114 empty bands): 35 s on 16 vCPUs (AMD EPYC).", "Together these used 47 vCPU-minutes."]}}